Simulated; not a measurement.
{"formula": "Bi2MgCoO6", "space_group": "P2_1/c", "property": "plasma frequency and Fermi velocity", "method": {"name": "r²SCAN+U (U = 2.3 eV on Co)", "program": "The DFT code and BoltzTraP2 26.3.1", "known_error": "In our tests on 28 metals, its plasma frequencies missed the measured ones by 13% in the median and were mostly too high, most of all in the magnets Fe and FeSn, at 1.7 and 2.6 times the measured."}, "notes": ["BoltzTraP2 interpolated the bands from 248 irreducible k-points. The sums over the Fermi surface are at 300 K, without spin–orbit coupling. The plasma frequency is Drude's, unscreened. All electrons are taken to have one mean free path λ, which isn't calculated. Correlations that make electrons heavier are left out.", "These figures depend on the U, and this method can leave a real Mott insulator metallic.", "These are the figures of the magnetic order that is given, and can change much with that order.", "The remaining notes are on the crystal's structure and ground state.", "r²SCAN+U can choose the wrong magnetic order, or give one to a crystal that really has none."], "caution": "The crystal's structure or ground state is in some doubt; see the notes after the results.", "values": {"plasma_frequency_eV": 1.33, "rms_fermi_velocity_1e5_m_per_s": 1.53, "resistivity_times_mean_free_path_1e-16_ohm_m2": 45.2, "lowest_plasma_frequency_eV": 1.09, "highest_plasma_frequency_eV": 1.65, "resistivity_times_mean_free_path_along_best_axis_1e-16_ohm_m2": 31.3, "resistivity_times_mean_free_path_along_worst_axis_1e-16_ohm_m2": 62.4, "spin_polarisation_of_current_percent": -39}, "structure": {"cell": {"a": 5.305, "b": 5.614, "c": 9.285, "beta": 124.82}, "sites": [["Bi", "4e", 0.2335, 0.0582, 0.7433], ["Mg", "2a", 0, 0, 0], ["Co", "2d", 0.5, 0, 0.5], ["O", "4e", 0.1609, 0.184, 0.4607], ["O", "4e", 0.2612, 0.7142, 0.4477], ["O", "4e", 0.3573, 0.0348, 0.2604]], "relaxed_in": "r²SCAN+U (U = 2.3 eV on Co)", "starting_structure": "a calculated one from the Alexandria database"}, "ground_state": {"method": "r²SCAN+U", "program": "dft", "energy_above_hull_meV_per_atom": 76, "magnetic_order": "ferromagnetic"}, "notes_on_the_results": {"notes": ["The plasma frequency is 1.65 eV at 19° from the normal to the ab plane, 1.18 along b and 1.09 at 19° from a, with a root mean square of 1.33.", "The resistivity times λ is 31.3 × 10⁻¹⁶ Ω m² at 20° from the normal to the ab plane, 54.4 along b and 62.4 at 20° from a, with a harmonic mean of 45.2.", "The mean plasma frequency is 0.73 eV for the majority spin and 1.11 eV for the minority spin, which add in squares. In these sums the two spins have 0.10 and 0.23 states per eV and atom, with root-mean-square velocities of 1.53 and 1.53 × 10⁵ m/s. With one relaxation time, the current's spin polarisation is 39%, in favour of the minority spin.", "The remaining notes are on the crystal's structure and ground state.", "The crystal comes out as a metal with its U, which suits insulators: a U favours moments, and an order of charges or orbitals that would open a gap can be missed."]}, "run_times": {"this_property": ["r²SCAN+U single point with band energies, 3 runs (20 atoms, 392 k-points, spin-polarised): from 61 s (bands at 248 k-points) to 73 s (bands at 100 k-points) on 16 vCPUs (AMD EPYC), summing to 3.3 min.", "BoltzTraP2, band interpolation and Boltzmann transport, 2 runs (20 atoms, 8 bands): 4 s (100 irreducible k-points) and 4 s (248 irreducible k-points) on 4 vCPUs (AMD EPYC).", "Together these used 54 vCPU-minutes."]}}